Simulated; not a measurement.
{"formula": "Co(H3PO4)2(H2PO4)2", "space_group": "P-1", "property": "orbital make-up of the electronic states", "method": {"name": "r²SCAN+U+rVV10 (U = 2.3 eV on Co), with Löwdin's projections of the states", "program": "our DFT code", "known_error": "In our tests on eleven compounds of Cr to Ni, VASP's U, which acts on other orbitals than our DFT code's, gave the d states 1 to 9 points more of the valence edge, in one made the lowest empty state another band's, and moved the d states' centre up by up to 0.4 eV and the anion's p down by up to 0.6 in the five where those were compared, while another choice of orbitals often changes a share by 10 to 60% of itself."}, "notes": ["Our DFT code projects the states on free atoms' orbitals, made orthogonal by Löwdin's method, and our own script averages over energy, so counts and shares are approximate.", "A shell's centre is the mean energy of the middle 80% of its filled states, over all its element's atoms, and its marks are the means around their 10% and 90% points. Its count includes its share of the bonds, so a formally empty shell has one too.", "Energies are from the valence-band top, and states are counted down to −12 eV. A shell may have gaps between its marks, so its centre is a mean and needn't be a level. Weight in a distant band can pull a mark far out, and the centre too.", "The U lowers the filled states of the shell that it acts on and raises the empty ones, so these figures depend on its size.", "The shares of the highest filled and the lowest empty state are means over any states that are degenerate with them. Those within 0.3 eV can differ, since a flatter band nearby can outweigh that state.", "The rest of the states lies in shells that aren't named, such as most elements' outer s, or in no orbital, as between the atoms. Most metals' empty p shells aren't projected on, so their neighbours' counts and shares take in part of that weight.", "The remaining notes are on the crystal's structure and ground state.", "In our tests on oxides, the gap in r²SCAN with a U missed measured ones by 0.5 eV on average, and was about as often too wide as too narrow.", "r²SCAN+U+rVV10 can choose the wrong magnetic order, or give one to a crystal that really has none."], "caution": "Some of these results are doubtful; see the notes after them.", "values": {"filled_shells": {"Co 3d": {"electrons_per_atom": 7.2, "centre_eV": -2.09, "lower_mark_eV": -5.1, "upper_mark_eV": -0.1}, "H 1s": {"electrons_per_atom": 0.4, "centre_eV": -8.41, "lower_mark_eV": -10.4, "upper_mark_eV": -5.2}, "P 3p": {"electrons_per_atom": 1.1, "centre_eV": -6.44, "lower_mark_eV": -8.8, "upper_mark_eV": -3.5}, "O 2p": {"electrons_per_atom": 5.0, "centre_eV": -4.1, "lower_mark_eV": -8.5, "upper_mark_eV": -1.6}}, "shares_within_0.3_eV_of_the_valence_band_top_percent": {"Co 3d": 82, "O 2p": 16, "the rest": 1}, "shares_within_0.3_eV_of_the_conduction_band_bottom_percent": {"Co 3d": 95, "O 2p": 3, "P 3p": 1, "the rest": 1}, "shares_of_the_highest_filled_state_percent": {"Co 3d": 80, "O 2p": 19, "the rest": 1}, "shares_of_the_lowest_empty_state_percent": {"Co 3d": 96, "O 2p": 2, "P 3p": 1, "the rest": 1}, "other_spins_edge_below_the_valence_band_top_eV": 0.55, "other_spins_edge_above_the_conduction_band_bottom_eV": 1.42, "top_and_bottom_have_opposite_spins": false}, "structure": {"cell": {"a": 5.249, "b": 7.114, "c": 7.97, "alpha": 100.24, "beta": 97.46, "gamma": 92.47}, "sites": [["Co", "1a", 0, 0, 0], ["H", "2i", 0.0135, 0.6343, 0.7596], ["H", "2i", 0.2288, 0.1338, 0.5762], ["H", "2i", 0.3473, 0.3206, 0.9622], ["H", "2i", 0.3659, 0.9095, 0.2643], ["H", "2i", 0.3999, 0.4199, 0.3597], ["P", "2i", 0.0494, 0.3262, 0.7506], ["P", "2i", 0.433, 0.828, 0.7705], ["O", "2i", 0.0965, 0.495, 0.2762], ["O", "2i", 0.106, 0.2333, 0.5667], ["O", "2i", 0.107, 0.8119, 0.1734], ["O", "2i", 0.1617, 0.8189, 0.8164], ["O", "2i", 0.3073, 0.3972, 0.8683], ["O", "2i", 0.3512, 0.1662, 0.0825], ["O", "2i", 0.4443, 0.6503, 0.6244], ["O", "2i", 0.467, 0.0108, 0.6875]], "relaxed_in": "r²SCAN+U+rVV10 (U = 2.3 eV on Co)", "starting_structure": "a calculated one from the Materials Project"}, "ground_state": {"method": "r²SCAN+U+rVV10", "program": "our DFT code", "energy_above_hull_meV_per_atom": 0, "magnetic_order": "ferromagnetic", "kind_of_order_is_decided_in_this_method": false}, "notes_on_the_results": {"notes": ["What a shell has below the lowest energy that is counted, as in the 2s bands of N, O and F, is left out, so its count can be short. That limit may run through a band here, so the marks and centres of H 1s may depend on it.", "The remaining notes are on the crystal's structure and ground state.", "The magnetic order is undecided, since the lowest states are too close to rank with confidence.", "The electrons with a U may settle in several states, and this is the lowest that a search found in this cell."]}, "run_times": {"this_property": ["Our DFT code, r²SCAN+U+rVV10 single point with density of states (31 atoms, 80 k-points, 616-point k-mesh for the density of states, spin-polarised): 2.6 min on 16 vCPUs (AMD EPYC)."]}}